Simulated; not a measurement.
{"step": "HBr* → Br* + H*", "face": "Mo(111)", "about": "Part of a network of reactions for the thermal atomic layer deposition of Mo on itself. The slab was cut from the crystal at rev-vdW-DF2's lattice (a = 3.149 Å), and is 9.7 Å thick, with its lowest 50% of atoms held. In rev-vdW-DF2 its surface energy is 8% above that of the lowest face that was tried, (110). In rev-vdW-DF2's tests of this slab with Cl, CO and an adatom, a finer k-mesh than the energies' moved an energy of adsorption by up to 0.03 eV (1.5%), a wider cell (where the site was the same) by 0.010 eV (0.6%), and more held layers by 0.06 eV (3.7%), where the percentages are of those energies' mean size.", "method": "Plane-wave PAW DFT in our DFT code. rev-vdW-DF2 made the structures and vibrations, from starts that learned potentials proposed, and r²SCAN+rVV10, optB88-vdW and RPBE are single points on those structures. optB88-vdW is close kin to rev-vdW-DF2, so their agreement shows little, and RPBE has no dispersion, so it binds large fragments too weakly. A star marks what is adsorbed. Each fragment is alone in its cell on a clean face, where a film that grows is crowded and rough. Energies are electronic, with no zero-point energy unless they say so. The slab is Mo84, with its lowest 42 atoms held, in a cell of 1.20 nm² by 27.5 Å, with a dipole correction. Its k-mesh is 2×2 shifted for structures and 3×3 shifted for energies, which are extrapolated from a Gaussian smearing of 0.2 eV. Each energy had a search for lower electronic states. rev-vdW-DF2's also tested for a magnet, and the other methods have spin only where it found one. Wavenumbers are with the slab held still, so by the reduced mass the stretch of a bond to one of its atoms is too low, by up to about half where that atom is much the lighter. Reactants and products are each at their lowest found, and apart, from runs that aren't among those timed here. Free molecules and solids were relaxed in rev-vdW-DF2 too, in cells and meshes of their own, and each method has one cutoff for them and the slab. Atoms count as bonded within 1.22 times the sum of their covalent radii plus 0.1 Å, and hollows of different stacking aren't told apart.", "search": "The learned potential PET-MAD began 18 scans and 40 guesses with the bonds half made, and refined the lowest, which it also tried at 24 other places. Another learned potential climbed from 32 copies of the lowest tops. DFT tried 4 of the lowest paths, and a lower one may exist. Moves between sites and conformers are taken to be faster than the step. One calculator jumped between all these structures, which is the likely cause of any warning on its trajectory's energy.", "known_errors": ["Against 15 barriers of small molecules on Ru, Rh, Ir and NiAl, derived from measurements (three are those of functionals that match molecular beams, one of them RPBE), the mean absolute error was 0.41 eV (46% of the mean size) in rev-vdW-DF2, 0.50 (55%) in r²SCAN+rVV10, 0.35 (39%) in optB88-vdW and 0.16 (18%) in RPBE. On average rev-vdW-DF2 put the 7 from the gas 0.56 eV (77%) too low, the 5 splittings on the surface 0.29 eV (31%) too low and the 3 recombinations 0.28 eV (22%) too high. In rev-vdW-DF2, 29 differences between them of over 0.2 eV (0.87 on average) were 58% off, and 86% had the right sign. So rev-vdW-DF2 missed our pass mark (0.2 eV and 25%, with differences under 50% off and 85% right in sign). RPBE met it. Trends between faces are barely tested. No measured case had a halogen, a precursor or a large ligand, or was on Mo or a silicide.", "A random 162 steps were searched again on PET-MAD alone, about three times as hard and from another seed. In rev-vdW-DF2 its top was over 0.1 eV lower (about 14% of a typical barrier) in 24, and that much higher in 11. Only 10 of the lower ones were converged saddles that lead to the products, and those were at most 0.5 eV lower.", "As a test of the program alone, VASP made r²SCAN+rVV10 single points on the same structures for 1099 steps of smaller fragments without spin. Its barriers differed from our DFT code's by a mean 0.004 eV (0.6% of their mean size), and by at most 0.03."], "outcome": "The top is a saddle that was converged on DFT's forces, with a negative curvature along its mode. DFT relaxations from its two sides gave the structures before and after it. Those could stop at 0.05 eV/Å, so either may be a shelf and no true minimum. The saddle's mode hardly changes the reacting Br–H distance, so it's mainly another motion, such as a turn, a slide or an approach to the slab.", "top_above_the_reactants_eV": {"rev-vdW-DF2": 0.05, "r²SCAN+rVV10": 0.03, "optB88-vdW": 0.05, "RPBE": 0.02, "range": "0.03 eV, of values near zero (0.02 eV without RPBE)"}, "top_above_the_free_molecule_eV": {"rev-vdW-DF2": -0.4, "r²SCAN+rVV10": -0.48, "optB88-vdW": -0.43, "RPBE": -0.04, "range": "0.44 eV, 130% of their mean size (0.08 eV without RPBE)", "signs": "agree"}, "reaction_energy_eV": {"rev-vdW-DF2": -2.49, "r²SCAN+rVV10": -2.78, "optB88-vdW": -2.5, "RPBE": -2.36, "range": "0.42 eV, 17% of their mean size (0.29 eV without RPBE)", "signs": "agree"}, "rates": {"about": "By transition-state theory, at kT/h over the highest in free energy of the top and the two sides, with no tunnelling, diffusion or count of equivalent paths. Where two fragments meet, a constant is per site, and is to be multiplied by both coverages. The adsorbate's atoms vibrate harmonically on a rigid slab, with imaginary modes and those under 50 cm⁻¹ raised to that, which understates the entropy of what is loosely bound.", "°C": [200, 300, 400], "forward": {"rev-vdW-DF2_zero_point_change_to_the_top_eV": -0.01, "rev-vdW-DF2_prefactor_over_the_top_at_300_°C_per_s": "8.4e+12", "log10_rate_constant_per_s": {"rev-vdW-DF2": [12.4, 12.5, 12.6], "r²SCAN+rVV10": [12.7, 12.8, 12.8], "optB88-vdW": [12.5, 12.6, 12.7], "RPBE": [12.8, 12.9, 12.9], "range": [0.4, 0.4, 0.3], "range_without_RPBE": [0.3, 0.3, 0.2]}}, "backward": {"rev-vdW-DF2_zero_point_change_to_the_top_eV": 0.0, "rev-vdW-DF2_prefactor_over_the_top_at_300_°C_per_s": "2.2e+13", "log10_rate_constant_per_s": {"rev-vdW-DF2": [-13.8, -9.0, -5.6], "r²SCAN+rVV10": [-16.6, -11.3, -7.6], "optB88-vdW": [-13.9, -9.1, -5.7], "RPBE": [-12.0, -7.5, -4.4], "range": [4.6, 3.8, 3.2], "range_without_RPBE": [2.8, 2.3, 2.0]}}, "from_the_gas": {"about": "Of an ideal gas that is trapped at every collision, and then either leaves or takes this step, on 15 sites a nm².", "collisions_per_site_and_s_at_10_Pa": [9000.0, 8200.0, 7500.0], "log10_chance_per_collision": {"rev-vdW-DF2": [0.0, 0.0, 0.0], "r²SCAN+rVV10": [0.0, 0.0, 0.0], "optB88-vdW": [0.0, 0.0, 0.0], "RPBE": [-1.6, -1.5, -1.4], "range": [1.6, 1.5, 1.4], "range_without_RPBE": [0.0, 0.0, 0.0]}}}, "in_rev-vdW-DF2": {"apart": {"HBr*": "Br to 1 Mo", "Br*": "Br to 3 Mo", "H*": "H to 2 Mo"}, "along_the_path": {"before": {"eV_against_the_top_on_the_structures_mesh": -0.05, "parting_Br1–H2_Å": 1.48, "bonded": "Br to 1 Mo"}, "top": {"eV_against_the_top_on_the_structures_mesh": 0.0, "parting_Br1–H2_Å": 1.45, "bonded": "Br to 1 Mo"}, "after": {"eV_against_the_top_on_the_structures_mesh": -2.61, "parting_Br1–H2_Å": 3.76, "bonded": "Br to 3 Mo; H to 2 Mo"}}, "at_the_top": {"bonds_to_the_slab_Å": {"Br1–Mo(s)": [2.83]}, "own_bonds_Å": {"Br1–H2": 1.45}, "bader_charge_e": 0.0, "bader_charges_e": {"Br1": -0.14, "H2": 0.14}, "work_function_eV": {"clean": 4.27, "with_it": 3.94}, "d_band_centre_of_the_bonded_atoms_when_clean_eV": -0.09, "largest_move_of_a_slab_atom_Å": 0.04, "wavenumbers_cm-1": "119i 9 23 81 207 2346", "structure_Å": "Br1 0.00 0.00 2.84; H2 0.65 1.29 2.86; Mo(s) 0.40 -0.17 0.04"}}, "notes": ["No barrier was sought between the gas and its adsorbed state."], "run_times": ["a search for a fragment's poses with the learned potential PET-MAD (86 atoms): 146 s on 16 vCPUs (Intel Xeon).", "a search for a step's saddles with the learned potential PET-MAD (86 atoms): 355 s on 16 vCPUs (Intel Xeon).", "rev-vdW-DF2 search for a saddle and its ends in our DFT code, with the learned potential PET-MAD choosing the steps, 2 runs (86 atoms): 2,655 to 2,885 s each on 16 vCPUs (Intel Xeon).", "rev-vdW-DF2 relaxation of a slab in our DFT code (84 atoms): 71 s on 16 vCPUs (Intel Xeon).", "rev-vdW-DF2 single point on a slab in our DFT code, with a search for lower electronic states, 3 runs (84 to 86 atoms): 73 to 828 s each on 16 vCPUs (AMD EPYC, Intel Xeon).", "r²SCAN+rVV10 single point on a slab in our DFT code, with a search for lower electronic states, 2 runs (84 to 86 atoms): 220 to 312 s each on 16 vCPUs (AMD EPYC, Intel Xeon).", "optB88-vdW single point on a slab in our DFT code, with a search for lower electronic states, 2 runs (84 to 86 atoms): 70 to 113 s each on 16 vCPUs (AMD EPYC).", "RPBE single point on a slab in our DFT code, with a search for lower electronic states, 2 runs (84 to 86 atoms): 80 to 122 s each on 16 vCPUs (AMD EPYC, Intel Xeon).", "searches for saddles and their ends with a learned potential, and not DFT (86 atoms): 40 s on one shared H100.", "rev-vdW-DF2 force constants of an adsorbate by finite differences in our DFT code (86 atoms): 274 s on 16 vCPUs (AMD EPYC)."]}